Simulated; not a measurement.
{"formula": "C3H4N4Na2O7", "space_group": "C2/c", "property": "refractive index and optical absorption", "method": {"name": "r²SCAN+rVV10 by independent particles, moved to HSE06's gap, without excitons, local fields, phonons or spin–orbit coupling", "program": "dft", "known_error": "In our tests on 54 crystals with direct gaps over 1.2 eV, it missed the refractive index measured below the gap by 3% on average, while Abbe numbers were about a quarter too high, and absorption near the edge was often only half the measured."}, "notes": ["Local fields, which are strong in a molecule or a molecular ion, would lower the index most along its bonds, and can halve the birefringence, though they hardly changed a carbonate's.", "The onsets share the error of HSE06's gap. In our tests on 150 semiconductors to which it gave 1 to 4 eV, HSE06 missed the measured gap by 0.3 eV on average, and was up to about 1 eV too narrow in ionic ones.", "Coordinates of k are in the reciprocal axes of the conventional cell.", "The remaining notes are on the crystal's structure and ground state.", "The gap in r²SCAN+rVV10 is typically 20 to 30% too narrow, by our tests."], "caution": "The crystal's structure or ground state is in some doubt; see the notes after the results.", "values": {"refractive_index_at_long_wavelengths": 1.85, "electronic_permittivity": 3.44, "refractive_index_at_589_nm": 2.04, "refractive_index_at_589_nm_by_polarisation": {"along b": 1.59, "along c": 1.95, "perpendicular to the bc plane": 2.48}, "birefringence_at_long_wavelengths": 0.593, "birefringence_at_589_nm": 0.888, "abbe_number": 3.4, "onset_of_direct_absorption_at_1_per_μm_eV": 2.82, "onset_above_band_gap_eV": 0.02, "onset_of_direct_absorption_at_10_per_μm_eV": 2.82, "direct_absorption_at_589_nm_per_μm": 0, "efficiency_of_an_ideal_solar_cell_0.5_μm_thick_by_direct_absorption_percent": 6.4}, "structure": {"cell": {"a": 17.16, "b": 6.474, "c": 16.945, "beta": 119.62}, "sites": [["Na", "4e", 0, 0.0588, 0.25], ["Na", "4e", 0, 0.578, 0.25], ["Na", "8f", 0.2035, 0.3385, 0.364], ["C", "8f", 0.0021, 0.2449, 0.057], ["C", "8f", 0.0734, 0.3039, 0.1452], ["C", "8f", 0.1405, 0.3561, 0.121], ["O", "8f", 0.0582, 0.1795, 0.689], ["O", "8f", 0.0763, 0.3128, 0.2205], ["O", "8f", 0.1046, 0.168, 0.4061], ["O", "8f", 0.1398, 0.162, 0.5488], ["O", "8f", 0.1427, 0.3651, 0.8889], ["O", "8f", 0.226, 0.023, 0.8565], ["O", "8f", 0.2444, 0.0648, 0.7391], ["N", "8f", 0.0271, 0.264, 0.9926], ["N", "8f", 0.0842, 0.1887, 0.4673], ["N", "8f", 0.1095, 0.3307, 0.0305], ["N", "8f", 0.2257, 0.4251, 0.1769], ["H", "8f", 0.0296, 0.2078, 0.6229], ["H", "8f", 0.1183, 0.1349, 0.7054], ["H", "8f", 0.1409, 0.3547, 0.9462], ["H", "8f", 0.171, 0.2381, 0.8852]], "relaxed_in": "r²SCAN+rVV10", "starting_structure": "a measured one from the Crystallography Open Database"}, "ground_state": {"method": "r²SCAN+rVV10", "program": "dft", "energy_above_hull_meV_per_atom": 461, "magnetic_order": "none"}, "notes_on_the_results": {"notes": ["Every transition is moved up by 0.72 eV, which makes the least direct gap 2.82 eV, as in HSE06. That is also its band gap, to within 0.02 eV.", "The transition across r²SCAN+rVV10's least direct gap, at a point near k = (1, 0.36, 0), is weak: its Kane energy 2|p|²/m is 0.35 eV, as a mean over polarisations. That is summed over the 2 transitions within about 0.03 eV of the lowest. The first transition at that point whose mean Kane energy is 1 eV or more lies 0.41 eV higher. But absorption is strong just above that gap, so the transition across the least direct gap doesn't describe the edge.", "The polarisations' onsets lie close together: their spread, from where one reaches 1 per μm to where all do, is 0.03 eV.", "Up to 10 eV, the mean ε₂, smoothed by 0.1 eV, has 5 peaks, of which the lowest in energy and the most prominent are 4.6 at 3.3 eV, 3.3 at 4.3 eV, 3.2 at 5.6 eV and 1.9 at 8.3 eV.", "Sunlight (AM1.5G) offers 3.0 mA/cm² above the band gap of 2.81 eV, of which a film 500 nm thick on a mirror, with no reflection at its front, absorbs 2.8. With only the radiative loss of a perfect absorber with that gap, a film's efficiency would be 6.4%.", "The remaining notes are on the crystal's structure and ground state.", "Its volume ends 5% smaller than in the measured structure from which it began."]}, "run_times": {"this_property": ["HSE06 single point with band energies (80 atoms, 15 k-points, bands at 7 k-points): 53 s on 32 vCPUs (AMD EPYC).", "r²SCAN+rVV10 single point with independent-particle optics (80 atoms, 20 k-points, 10-point k-mesh for the optics, 388 bands, k·p interpolation between the k-points): 33 s on 16 vCPUs (AMD EPYC).", "r²SCAN+rVV10 single point with independent-particle optics (80 atoms, 20 k-points, 1 k-point for the optics, 104 empty bands): 47 s on 16 vCPUs (AMD EPYC).", "Together these used 50 vCPU-minutes."]}}